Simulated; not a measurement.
{"formula": "BaGd2O4", "space_group": "Pnma", "property": "lattice thermal conductivity", "of": {"temperature_K": 300}, "method": {"name": "the phonons' Boltzmann equation with three-phonon, four-phonon and isotope scattering but none by spins, and wave-like tunnelling between branches, on forces from r²SCAN", "program": "The DFT code, phono3py 4.13 and FourPhonon 1.3, with our own scripts for the force constants", "known_error": "In our test of r²SCAN near 300 K on 44 crystals that are bonded in three dimensions, it lay typically 13% above single crystals' measured values and 50% above polycrystals', and one in ten was off by a factor of 2. None of those was a metal or a magnet, or held hydrogen."}, "notes": ["The crystal is taken as perfectly ordered, and any mixing of its elements on one kind of site, as in a solid solution, would usually lower the conductivity, and greatly if their masses differ widely.", "The conductivity is a mean over directions, for the perfect lattice as it is at 0 K, whether or not that survives to this temperature.", "The force constants were fitted to the forces in 50 randomly displaced supercells, with Born charges found by perturbation theory with PBEsol, on the crystal as relaxed in that.", "The forces are those of the antiferromagnetic state that was calculated, at 0 K. Heat that the spins carry is left out, and so is their scattering of phonons. That scattering would lower the lattice's part, above all where the spins are disordered. In our test at 300 K, MnF₂, MnO and MnTe, and NiO and Fe₂O₃ with a U, came out at 0.7 to 1.4 times their measured conductivities, but Cr₂O₃ at 3.4 times.", "The strongest bonds set the cubic forces' share, which says little of a loosely held atom.", "The carriers' medians are weighted by the heat that each mode carries, and that of the free path needn't be the product of the other two. These medians follow whichever modes still carry the heat, so more scattering can raise them.", "The carriers' speed along a direction is only its part that way, and the figures that name no direction are of the mean.", "Branches are counted from the lowest at each wavevector.", "The phonons' mesh has 195 wavevectors, and a listed mode's share of the heat is that of all its equivalent wavevectors together. The modes nearest Γ also stand for the longer waves that the mesh misses, so their shares, and those of the lowest frequencies, depend on the mesh.", "Tunnelling between branches is in the conductivity, and is left out of the shares of the heat and of the medians. Tunnelling isn't calculated again for any figure in grains, with one isotope or without four-phonon scattering.", "The grains' walls are taken to scatter every phonon.", "The heat capacity and the diffusivity too are the vibrations' alone.", "Wavevectors q are in the reciprocal axes of the conventional cell.", "The remaining notes are on the crystal's structure and ground state.", "The gap in r²SCAN is typically 20 to 30% too narrow, by our tests.", "r²SCAN can choose the wrong magnetic order, or give one to a crystal that really has none."], "values": {"conductivity_W_per_m_K": 4.5, "conductivity_by_axis_W_per_m_K": {"a": 3.4, "b": 7.2, "c": 3.0}, "isotopically_pure_conductivity_W_per_m_K": 4.6, "conductivity_in_100_nm_grains_W_per_m_K": 3.2, "lattice_thermal_diffusivity_mm2_per_s": 2.0, "isochoric_heat_capacity_MJ_per_m3_K": 2.22, "heat_carriers": {"median_free_path_nm": 29, "median_speed_km_per_s": 2.4, "median_lifetime_ps": 11, "percent_of_heat_capacity_that_carries_half_the_heat": 1.1}, "heat_carriers_along_the_best_direction": {"median_speed_km_per_s": 1.9, "median_lifetime_ps": 6.0, "percent_of_heat_capacity_that_carries_half_the_heat": 1.8}, "heat_carriers_along_the_worst_direction": {"median_speed_km_per_s": 1.9, "median_lifetime_ps": 20, "percent_of_heat_capacity_that_carries_half_the_heat": 0.27}, "frequency_below_which_heat_is_carried_cm-1": {"50%": 54, "90%": 128}, "percent_of_heat_by_frequency_cm-1": {"0 to 20": 5, "20 to 40": 25, "40 to 60": 25, "60 to 80": 11, "80 to 100": 10, "100 to 120": 9, "120 to 140": 6, "140 to 160": 2, "160 to 180": 2, "over 180": 4}, "percent_of_heat_by_branch": {"1": 16, "2": 21, "3": 13, "4": 4, "5": 5, "6": 1, "7 to 84": 39}, "modes_that_carry_the_most_heat": [{"branch": 3, "at": "q = (0, 1/13, 0)", "equivalent_wavevectors": 2, "frequency_cm-1": 41, "speed_km_per_s": 5.5, "lifetime_ps": 42, "percent_of_heat": 4.9}, {"branch": 3, "at": "q = (1/5, 1/13, 0)", "equivalent_wavevectors": 4, "frequency_cm-1": 48, "speed_km_per_s": 4.9, "lifetime_ps": 19, "percent_of_heat": 3.1}, {"branch": 2, "at": "q = (1/5, 1/13, 1/3)", "equivalent_wavevectors": 8, "frequency_cm-1": 38, "speed_km_per_s": 2.8, "lifetime_ps": 28, "percent_of_heat": 3.0}, {"branch": 2, "at": "q = (0, 1/13, 1/3)", "equivalent_wavevectors": 4, "frequency_cm-1": 33, "speed_km_per_s": 2.7, "lifetime_ps": 42, "percent_of_heat": 2.4}, {"branch": 2, "at": "q = (1/5, 1/13, 0)", "equivalent_wavevectors": 4, "frequency_cm-1": 28, "speed_km_per_s": 2.9, "lifetime_ps": 39, "percent_of_heat": 2.1}, {"branch": 3, "at": "q = (1/5, 0, 0)", "equivalent_wavevectors": 2, "frequency_cm-1": 30, "speed_km_per_s": 4.6, "lifetime_ps": 30, "percent_of_heat": 2.1}, {"branch": 2, "at": "q = (1/5, 0, 0)", "equivalent_wavevectors": 2, "frequency_cm-1": 17, "speed_km_per_s": 2.6, "lifetime_ps": 89, "percent_of_heat": 2.0}, {"branch": 1, "at": "q = (0, 0, 1/3)", "equivalent_wavevectors": 2, "frequency_cm-1": 24, "speed_km_per_s": 2.6, "lifetime_ps": 55, "percent_of_heat": 2.0}], "heat_capacity_weighted_anharmonic_linewidth_percent_of_frequency": 2.6, "cubic_forces_at_classical_thermal_displacements_percent_of_harmonic": 15, "four_phonon_percent_of_heat_carrying_phonons_scattering": 6, "tunnelling_percent_of_conductivity": 9}, "structure": {"cell": {"a": 10.499, "b": 3.514, "c": 12.26}, "sites": [["Ba", "4c", 0.2475, 0.25, 0.1484], ["Gd", "4c", 0.0759, 0.25, 0.3887], ["Gd", "4c", 0.0773, 0.25, 0.8898], ["O", "4c", 0.071, 0.25, 0.575], ["O", "4c", 0.2897, 0.25, 0.836], ["O", "4c", 0.3817, 0.25, 0.5187], ["O", "4c", 0.4826, 0.25, 0.2829]], "relaxed_in": "r²SCAN", "starting_structure": "a calculated one from the Materials Project"}, "ground_state": {"method": "r²SCAN", "program": "dft", "energy_above_hull_meV_per_atom": 0, "magnetic_order": "antiferromagnetic"}, "notes_on_the_results": {"notes": ["The conductivity would be 6% higher without four-phonon scattering, and unchanged in the relaxation-time approximation.", "Our own correction for the longest sound waves, which phono3py's mesh samples poorly, gives 13% of the conductivity.", "A separate calculation of its harmonic spectrum, by frozen waves, found no imaginary mode at its own wavevectors.", "The remaining notes are on the crystal's structure and ground state.", "An estimate puts this formula's other structure higher. It rests on a stored DFT result in the DFT code's r²SCAN."]}, "run_times": {"this_property": ["Drawing of randomly displaced supercells: 2 s on 4 vCPUs (AMD EPYC).", "r²SCAN single point, 54 runs (spin-polarised): from 23 s (140 atoms, 1 k-point) to 1.8 min (140 atoms, 4 k-points) on 16 vCPUs (AMD EPYC), summing to 41 min.", "PBEsol single point (28 atoms, 24 k-points, spin-polarised): 63 s on 4 vCPUs (AMD EPYC).", "PBEsol single point (28 atoms, 108 k-points, spin-polarised): 32 s on 16 vCPUs (AMD EPYC).", "PBEsol relaxation (28 atoms, 24 k-points, spin-polarised, 6 steps): 30 s on 16 vCPUs (AMD EPYC).", "PBEsol single point with band energies, 3 runs (28 atoms, 108 k-points, spin-polarised): from 40 s (bands at 5 k-points) to 73 s (bands at 52 k-points) on 16 vCPUs (AMD EPYC), summing to 2.7 min.", "PBEsol DFPT permittivity and Born charges with their ground state (28 atoms, 24 k-points, 128-point k-mesh for the field's response in a reduced basis, spin-polarised): 8.4 min on 16 vCPUs (AMD EPYC).", "phono3py and FourPhonon, phonon Boltzmann transport with three-phonon scattering and randomly sampled four-phonon processes, after a fit of force constants to given forces (28 atoms, 195 three-phonon q-points): 7.2 min on 16 vCPUs (AMD EPYC).", "Together these used 16 vCPU-hours."]}}